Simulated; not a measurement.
{"formula": "EuCdGeSe4", "space_group": "Ama2", "property": "relaxed structure and ground state", "method": {"name": "LDA", "program": "dft", "in_general": "The crystal is relaxed with density functional theory in a plane-wave PAW code, using LDA, the local density approximation, with spin. DFT starts from a learned potential's guess (PET-MAD or PET-OMat) where that lies near the starting structure, and from the starting structure too where the guess goes far. A few collinear magnetic orders are tried wherever a moment survives, and the relaxation keeps the starting symmetry unless such an order lowers it. All this is at 0 K, for perfectly ordered crystals, without zero-point energy, spin–orbit coupling, a Hubbard U or long-range dispersion forces.", "caveats": ["The ground state's runs didn't search the filling of the open d or f shell, so a state of lower energy, perhaps with a gap, may have been missed.", "Its PAW files were made for PBE, and in tests two programs' LDA formation energies typically differed by 0.01 eV per atom, and by 0.02 in oxides."]}, "values": {"volume_Å3_per_atom": 25.0, "density_g_per_cm3": 6.2, "formation_energy_eV_per_atom": -0.863, "band_gap_eV": 0.09, "least_direct_gap_eV": 0.12, "magnetic_order": "antiferromagnetic", "net_spin_moment_μB_per_formula_unit": 0.0, "largest_atomic_spin_moment_μB": 6.72}, "structure": {"cell": {"a": 10.423, "b": 10.233, "c": 6.562}, "sites": [["Eu", "4a", 0, 0, 0], ["Cd", "4b", 0.25, 0.1705, 0.4404], ["Ge", "4b", 0.25, 0.2827, 0.9887], ["Se", "4b", 0.25, 0.081, 0.804], ["Se", "4b", 0.25, 0.4393, 0.7282], ["Se", "8c", 0.0665, 0.2703, 0.2056]], "relaxed_in": "LDA", "starting_structure": "a measured one from the Crystallography Open Database", "before_relaxation": {"space_group": "Ama2", "cell": {"a": 10.752, "b": 10.627, "c": 6.674}, "sites": [["Eu", "4a", 0, 0, 0], ["Cd", "4b", 0.25, 0.1682, 0.4393], ["Ge", "4b", 0.25, 0.2798, 0.9868], ["Se", "4b", 0.25, 0.0885, 0.8016], ["Se", "4b", 0.25, 0.4365, 0.7431], ["Se", "8c", 0.0749, 0.2696, 0.2008]]}}, "measured": ["The calculation began from the structure of COD 7701945 (Xing et al., Dalton Transactions, 2019, doi:10.1039/C9DT03755A)."], "notes_on_the_results": {"notes": ["Relaxed EuCdGeSe₄: space group Ama2, 14 atoms in the primitive cell, 25.00 Å³ per atom, 6.20 g/cm³", "Neighbours: Eu has 8 Se at 3.02 to 3.15 Å. Cd has 5 Se (4 at 2.56 to 2.74 and 1 at 3.34 Å) and 1 Ge at 3.18 Å [2 more Se at 3.78 Å]. Ge has 4 Se (1 at 2.34 and 3 at 2.39 Å) [GeSe₄ tetrahedron, angles 103 to 118°]. Se1 has 1 Ge at 2.39 Å, 1 Cd at 2.56 Å (Ge–Se–Cd 99°) and 2 Eu at 3.02 Å. Se2 has 1 Ge at 2.34 Å, 2 Cd at 2.74 and 3.34 Å and 2 Eu at 3.07 Å. Se3 has 1 Ge at 2.39 Å, 1 Cd at 2.66 Å (Ge–Se–Cd 78°) and 2 Eu at 3.12 and 3.15 Å. The shortest Eu–Ge distance is 3.89 Å.", "Formation energy: −0.863 eV per atom, from bcc Eu (space group Im-3m, antiferromagnetic in LDA), hcp Cd (space group P6_3/mmc), Ge (space group Fd-3m) and trigonal Se (space group P3_121).", "Magnetism: antiferromagnetic, with no net moment. Spins are opposed in all of the Eu–Eu pairs at 5.21 Å and in none at 6.08 Å. The spins form alternating (100) layers, 5.2 Å apart. The pairs that Se bridges at over 140° are Eu–Se–Eu at 6.08 Å (151°), all parallel. The moments within atomic spheres, whose radii are about 0.4 of each atom's shortest bond and so grow with it, are Eu ±6.72 μB.", "This is the lowest state found from nine collinear starts. On the structure relaxed from parallel spins, rougher runs with fewer k-points give the states these energies in meV per Eu, by the share of Eu–Eu pairs that are opposed: this order (all at 5.21 Å and none at 6.08 Å), −7.4; all at 5.21 Å and half at 6.08 Å, −6.8; none at 5.21 Å and all at 6.08 Å, −6.5; half at 5.21 Å and all at 6.08 Å, −6.4; parallel, 0. With the full k-points, and relaxed only where that promised a gain, this state lies 7.5 meV per Eu below parallel spins. This order promised next to none, so its structure is the one to which the parallel start relaxed. The list leaves out further states, from −6.2 up.", "Band gap (LDA): 0.09 eV, indirect, from a point near k = (0.2, 0.37, 0) to the zone-boundary point k = (0, 1, 0). The least direct gap is 0.12 eV, at the zone-boundary point k = (0, 1, 0). But LDA puts europium's filled 4f states too high, so the real gap may be much wider. Here k is in the reciprocal axes of the conventional cell."], "on_the_method": {"caveats": ["The least direct gap is 0.12 eV, at the zone-boundary point k = (0, 1, 0). But LDA puts europium's filled 4f states too high, so the real gap may be much wider."]}}, "run_times": {"this_calculation": ["The learned potential PET-OMat, first guess at the structure, which DFT may not use (14 atoms): 11 s on 4 vCPUs (AMD EPYC).", "LDA single point, 4 runs (14 atoms, spin-polarised): from 19 s (32 k-points) to 30 s (144 k-points, light settings) on 4 vCPUs (AMD EPYC), summing to 97 s.", "LDA single point, 10 runs (spin-polarised): from 18 s (14 atoms, 108 k-points, light settings) to 39 s (14 atoms, 256 k-points) on 16 vCPUs, summing to 4.7 min.", "LDA relaxation (14 atoms, 108 k-points, spin-polarised, 7 steps): 39 s on 16 vCPUs (AMD EPYC).", "LDA single point with band energies, 2 runs (14 atoms, 256 k-points, spin-polarised): 72 s (bands at 197 k-points) and 83 s (bands at 25 k-points) on 16 vCPUs.", "Together these used 2.2 vCPU-hours."]}}